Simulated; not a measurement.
{"conductor": "Ir (fcc)", "grain_boundary": "asymmetric 52.2° boundary (3 -4 0)/(2 -11 10) (Σ75)", "guest": "H", "series": ["3.61 guests per nm² at the asymmetric 52.2° boundary (3 -4 0)/(2 -11 10) (Σ75) of Ir (fcc)"], "method_of_the_energies": "Plane-wave PAW DFT in our DFT code, at 0 K, without vibrations or spin–orbit coupling. The periodic cell has 247 atoms, and two boundaries about 16 Å apart, which an inversion makes alike. r²SCAN relaxed its atoms (to 0.015 eV/Å, on a coarser mesh, and without the program's test for saddles) and its third vector. The energies are single points on a mesh of 18 k-points in the whole zone, in a single layer along the normal, with a Gaussian smearing of 0.15 eV extrapolated to none, and with the search for lower electronic states on. Those in PBEsol and RPBE are on r²SCAN's structures, scaled evenly to each method's own bulk volume. The plane waves fade out smoothly around 570 eV in r²SCAN, 510 eV in PBEsol and 510 eV in RPBE. The segregation energy is the mean cost of moving a guest to the boundary from the perfect crystal, so a negative one favours the boundary. In the perfect crystal the guest has the lowest of 3 forms that r²SCAN relaxed, in holes that a learned potential proposed or in an atom's place. That cell is fixed, and has 144 sites and 70 k-points. Any of the host's atoms that are gained or lost count at the bulk's energy. The clean boundary has the same cutoffs and k-points.", "method_of_the_resistance": "Landauer transmission at zero bias between two semi-infinite perfect crystals, from plane-wave PAW DFT in our DFT code, in r²SCAN, PBEsol, LAK (the meta-GGA of Lebeda, Aschebrock and Kümmel) and PBEsol+SOC (with spin–orbit coupling), all on one structure. The junction's potential comes from a slab of 358 atoms, with about 15 Å or more of each crystal, k-points that span 38 Å or more, a Gaussian smearing of 0.1 eV and no search for lower electronic states. Each crystal's potential comes from a bulk run of its own. The plane waves fade out smoothly around 570 eV in r²SCAN, 510 eV in PBEsol, 570 eV in LAK and 510 eV in PBEsol+SOC. The conductance per area, G, is averaged over the electrons' energies at 300 K, with the atoms at rest, and is summed over 42 inequivalent k-points in r²SCAN, on a fixed mesh of 10×8. With G₁ and G₂ the perfect crystals' ballistic conductances, the specific resistance is 1/G − (1/G₁ + 1/G₂)/2, a formula that takes the arriving electrons' directions to be randomised. 1 fΩ m² is 10⁻¹⁵ Ω m². The junction is one boundary of the periodic cell, cut midway to the next on each side, and not relaxed again. The program's second, refined self-consistent run was left out.", "structure_found_by": "The clean boundary is the lowest that r²SCAN relaxed after a search on learned potentials. Each of its repeats was given 4 guests. 2 independent searches, and one more from their best, made 2,640 trials on the learned NEP89 and PET-MAD-XS, many with annealing, that varied the guests' places and the host's atoms. The learned PET-MAD ranked the best, and another learned potential annealed the lowest again. r²SCAN relaxed 11 candidates, and this is the lowest that ended soundly, as the relaxation's mesh ranked them. No larger repeat was tried, and the search kept the boundary to a layer about 10 Å thick. The host could rebuild, so the added resistance includes any change of the host's own form, and the segregation energy any gain that the clean boundary's search had missed.", "tests": "For three lone O and C atoms at such boundaries in Ru and Cu, finer meshes at the boundary changed the segregation energy by at most 0.025 eV (2.5%). A finer sum over k-points, with 15 Å of each crystal in place of 11, changed the added resistance by at most 3% of itself. Thicker grains weren't tested with a guest. Without one, grains about 1.7 times as thick changed the resistance by 7% in MoSi2, by 4% in Cu and by under 2% in seven other conductors. On 15 ordered grain boundaries in 11 conductors, 25 Å of each crystal in the slab changed the resistance by at most 0.5%. As a second code, SIESTA with TBtrans repeated 21 of our smaller general boundaries and faults in PBEsol, on the same structures and by the same formula. Of those, 9 had guests, and all were drawn at random. Our DFT code's whole resistance differed from SIESTA's by a median 0.9%, and by at most 19%.", "lab_check": "We found no usable measurement of what a known amount of an impurity adds to a boundary's resistance. On elemental metals' clean boundaries this method missed its lab check, as in earlier studies, since real polycrystals resisted up to several times as much. These energies haven't been compared with measurements.", "geometry": {"chosen": "At random, from the boundaries with unlike planes on the two sides that fit a small periodic cell, are turned by over 15° and lie over 10° from a symmetric one, leaving out those near Σ3 to Σ11. It stands for a general boundary, but isn't a draw from a real film's.", "lower grain": {"plane": "(3 -4 0)", "along_x": "[4 3 1]"}, "upper grain": {"plane": "(2 -11 10)", "along_x": "[5 0 -1]"}, "disorientation_deg": 52.2, "that_smallest_equivalent_rotation's_axis_from_the_boundary's_normal_deg": 90, "sigma": 75, "largest_strain_of_either_grain_in_the_plane_percent": 0.0, "r²SCAN_lattice_constants_A": [3.845, 3.845, 3.845]}, "guests_per_nm2": 3.61, "segregation_energy_eV": {"r²SCAN": -0.93, "PBEsol": -0.84, "RPBE": -0.82}, "resistance": {"r²SCAN": {"specific_resistance_fOhm_m2": 0.59, "conductance_per_fOhm_m2": 0.9229, "perfect_crystal's_ballistic_conductance_per_fOhm_m2": {"lower grain": 2.04, "upper grain": 2.01}, "percent_of_channels_reflected": {"lower grain": 54.8, "upper grain": 54.1}, "percent_that_must_reflect_for_want_of_a_channel_at_the_same_wavevector_of_this_cell": {"lower grain": 4.0, "upper grain": 3.0}, "change_in_the_resistance_on_every_other_k_point_percent": 0.1}, "PBEsol": {"specific_resistance_fOhm_m2": 0.575, "conductance_per_fOhm_m2": 0.9399, "perfect_crystal's_ballistic_conductance_per_fOhm_m2": {"lower grain": 2.06, "upper grain": 2.03}, "percent_of_channels_reflected": {"lower grain": 54.4, "upper grain": 53.7}, "percent_that_must_reflect_for_want_of_a_channel_at_the_same_wavevector_of_this_cell": {"lower grain": 4.0, "upper grain": 3.0}, "change_in_the_resistance_on_every_other_k_point_percent": 0.3}, "LAK": {"specific_resistance_fOhm_m2": 0.618, "conductance_per_fOhm_m2": 0.892, "perfect_crystal's_ballistic_conductance_per_fOhm_m2": {"lower grain": 2.01, "upper grain": 1.97}, "percent_of_channels_reflected": {"lower grain": 55.5, "upper grain": 54.8}, "percent_that_must_reflect_for_want_of_a_channel_at_the_same_wavevector_of_this_cell": {"lower grain": 4.0, "upper grain": 3.0}, "change_in_the_resistance_on_every_other_k_point_percent": 0.0}, "PBEsol+SOC": {"specific_resistance_fOhm_m2": 0.614, "conductance_per_fOhm_m2": 0.8845, "perfect_crystal's_ballistic_conductance_per_fOhm_m2": {"lower grain": 1.95, "upper grain": 1.92}, "percent_of_channels_reflected": {"lower grain": 54.6, "upper grain": 54.0}, "percent_that_must_reflect_for_want_of_a_channel_at_the_same_wavevector_of_this_cell": {"lower grain": 4.0, "upper grain": 3.0}, "change_in_the_resistance_on_every_other_k_point_percent": 0.1}}, "its_range_across_methods_as_percent_of_their_mean": 7.3, "resistivity_that_one_such_boundary_across_a_line_every_10_nm_would_add_uOhm_cm": {"r²SCAN": 5.9, "PBEsol": 5.75, "LAK": 6.18, "PBEsol+SOC": 6.14}, "the_clean_boundary": {"r²SCAN_energy_J_m2": 1.83, "specific_resistance_fOhm_m2": {"r²SCAN": 0.587, "PBEsol": 0.573, "LAK": 0.616, "PBEsol+SOC": 0.612}}, "added_resistance": {"fOhm_m2": {"r²SCAN": 0.003, "PBEsol": 0.002, "LAK": 0.003, "PBEsol+SOC": 0.002}, "as_percent_of_the_clean": {"r²SCAN": 0.5, "PBEsol": 0.4, "LAK": 0.4, "PBEsol+SOC": 0.3}, "agreement": "It's within our margin of 1.5% in every method.", "fOhm_m2_on_every_other_k_point": {"r²SCAN": 0.003, "PBEsol": 0.003, "LAK": 0.002, "PBEsol+SOC": 0.004}}, "the_boundary": {"about": "In r²SCAN, against the perfect crystal with as many atoms. An atom is disturbed if its dozen or so nearest neighbours lie, as a root mean square, over 0.27 Å from their places on either side. Those counts, the distances and the holes are of the host's atoms alone. A guest's neighbours reach to 1.25 times its shortest bond to another element, allowing for the atoms' sizes.", "guests": [{"height_over_the_boundary's_plane_A": 1.0, "neighbours_A": [["Ir", 1.77], ["Ir", 1.87], ["Ir", 1.92]], "Voronoi_volume_A3": 10.0, "Bader_charge_e": -0.07}, {"height_over_the_boundary's_plane_A": 1.0, "neighbours_A": [["Ir", 1.79], ["Ir", 1.82], ["Ir", 1.94]], "Voronoi_volume_A3": 11.1, "Bader_charge_e": -0.1}, {"height_over_the_boundary's_plane_A": -1.0, "neighbours_A": [["Ir", 1.81], ["Ir", 1.81], ["Ir", 1.87]], "Voronoi_volume_A3": 12.0, "Bader_charge_e": -0.11}, {"height_over_the_boundary's_plane_A": 0.4, "neighbours_A": [["Ir", 1.78], ["Ir", 1.79], ["Ir", 1.92]], "Voronoi_volume_A3": 10.5, "Bader_charge_e": -0.09}], "the_guest_in_the_bulk": {"sort": "an added atom", "neighbours_A": [["Ir", 1.97], ["Ir", 1.97], ["Ir", 1.97], ["Ir", 1.97], ["Ir", 1.97], ["Ir", 1.97]], "Voronoi_volume_A3": 7.6, "Bader_charge_e": -0.02}, "with_the_guests": {"repeat's_area_A2": 110.9, "excess_volume_A3_per_A2": 0.41, "disturbed_atoms_per_nm2": 36.1, "thickness_of_their_layer_A": 7.8, "change_in_pairs_within_3.28_A_per_nm2": {"Ir–Ir": -23.4}, "shortest_distances_A": {"Ir–Ir": {"here": 2.49, "in_the_bulk": 2.72}}, "roomiest_hole's_distance_to_its_atoms_A": {"here": 2.27, "in_the_bulk": 1.92}}, "clean": {"repeat's_area_A2": 110.9, "excess_volume_A3_per_A2": 0.33, "disturbed_atoms_per_nm2": 36.1, "thickness_of_their_layer_A": 7.7, "change_in_pairs_within_3.28_A_per_nm2": {"Ir–Ir": -25.3}, "shortest_distances_A": {"Ir–Ir": {"here": 2.49, "in_the_bulk": 2.72}}, "roomiest_hole's_distance_to_its_atoms_A": {"here": 2.28, "in_the_bulk": 1.92}}}, "structure": {"repeat_in_the_plane_A": [[9.8028, 0.0, 0.0], [2.2622, 11.3109, 0.0]], "lower_crystal": {"fills_the_heights_below_A": 0.0, "vectors_A": [[0.7541, 3.7703, 0.0], [-9.0487, 3.7703, 0.0], [-2.6392, 0.5278, 0.3845]], "atoms_A": [["Ir", 2.828, 7.277, -0.192]]}, "atoms_between_A": [["Ir", 9.237, 4.03, 0.183], ["Ir", 9.999, 7.812, 0.184], ["Ir", 8.484, 0.265, 0.188], ["Ir", 7.347, 8.319, 0.555], ["Ir", 6.603, 4.57, 0.584], ["Ir", 5.845, 0.795, 0.589], ["Ir", 4.711, 8.857, 0.933], ["Ir", 3.203, 1.325, 0.97], ["Ir", 3.946, 5.097, 0.971], ["Ir", 2.073, 9.401, 1.328], ["Ir", 1.309, 5.61, 1.342], ["Ir", 0.56, 1.849, 1.368], ["Ir", 9.232, 9.923, 1.7], ["Ir", 8.492, 6.145, 1.707], ["Ir", 7.732, 2.36, 1.772], ["Ir", 6.588, 10.447, 2.089], ["Ir", 5.848, 6.668, 2.105], ["Ir", 5.089, 2.915, 2.111], ["Ir", 3.181, 7.207, 2.487], ["Ir", 3.949, 10.973, 2.509], ["Ir", 2.448, 3.432, 2.521], ["Ir", 10.377, 7.774, 2.862], ["Ir", 9.61, 3.945, 2.88], ["Ir", 8.857, 0.184, 2.889], ["Ir", 6.994, 4.473, 3.242], ["Ir", 7.736, 8.236, 3.244], ["Ir", 6.22, 0.711, 3.301], ["Ir", 5.054, 8.764, 3.596], ["Ir", 4.338, 5.026, 3.649], ["Ir", 3.562, 1.26, 3.675], ["Ir", 0.949, 1.743, 4.039], ["Ir", 1.696, 5.543, 4.04], ["Ir", 2.465, 9.374, 4.056], ["Ir", 8.908, 6.074, 4.368], ["Ir", 9.593, 9.829, 4.385], ["Ir", 8.087, 2.207, 4.55], ["Ir", 6.936, 10.277, 4.715], ["Ir", 6.264, 6.577, 4.764], ["Ir", 5.444, 2.864, 4.776], ["Ir", 3.586, 7.12, 5.175], ["Ir", 2.837, 3.425, 5.184], ["Ir", 4.387, 10.962, 5.277], ["Ir", 10.837, 7.687, 5.49], ["Ir", 10.022, 3.811, 5.567], ["Ir", 7.431, 4.442, 5.868], ["H", 9.77, 10.746, 5.937], ["Ir", 6.13, 0.696, 5.974], ["Ir", 8.189, 8.231, 6.036], ["Ir", 5.505, 8.572, 6.165], ["Ir", 4.788, 4.935, 6.273], ["Ir", 9.753, 1.292, 6.45], ["Ir", 2.478, 9.77, 6.64], ["Ir", 2.245, 5.478, 6.88], ["Ir", 9.357, 5.954, 6.942], ["Ir", 3.765, 1.901, 6.971], ["Ir", 6.367, 10.682, 7.209], ["H", 6.423, 3.762, 7.356], ["Ir", 6.722, 6.526, 7.376], ["Ir", 7.548, 2.396, 7.526], ["Ir", 10.159, 11.049, 7.68], ["Ir", 10.312, 8.378, 7.885], ["Ir", 1.455, 3.011, 7.895], ["H", 1.791, 6.917, 7.907], ["H", 10.254, 4.583, 7.953], ["Ir", 1.762, 0.283, 8.067], ["Ir", 4.336, 8.96, 8.374], ["Ir", 4.503, 6.277, 8.468], ["Ir", 5.115, 3.549, 8.564], ["Ir", 5.615, 0.893, 8.654], ["Ir", 8.146, 9.501, 8.755], ["Ir", 8.934, 4.168, 9.065], ["Ir", 9.37, 1.452, 9.139], ["Ir", 8.545, 6.886, 9.148], ["Ir", 2.141, 10.035, 9.329], ["Ir", 2.455, 7.369, 9.504], ["Ir", 2.823, 4.658, 9.531], ["Ir", 3.253, 1.978, 9.639], ["Ir", 5.932, 10.6, 9.832], ["Ir", 6.228, 7.89, 9.895], ["Ir", 6.614, 5.264, 9.987], ["Ir", 7.06, 2.577, 10.178], ["Ir", 9.694, 11.16, 10.349], ["Ir", 10.042, 8.488, 10.545], ["Ir", 10.41, 5.789, 10.651], ["Ir", 0.998, 3.101, 10.696], ["Ir", 1.379, 0.406, 10.824], ["Ir", 4.034, 9.029, 11.019], ["Ir", 4.359, 6.333, 11.134], ["Ir", 4.757, 3.652, 11.211], ["Ir", 5.142, 0.959, 11.348], ["Ir", 7.763, 9.576, 11.489], ["Ir", 8.155, 6.896, 11.699], ["Ir", 8.514, 4.214, 11.725], ["Ir", 8.9, 1.504, 11.858], ["Ir", 11.56, 10.142, 12.038], ["Ir", 2.124, 7.453, 12.176], ["Ir", 2.508, 4.752, 12.252], ["Ir", 2.871, 2.068, 12.361], ["Ir", 5.517, 10.689, 12.526], ["Ir", 5.892, 7.996, 12.662], ["Ir", 6.265, 5.31, 12.772], ["Ir", 6.64, 2.626, 12.877], ["Ir", 9.285, 11.241, 13.023], ["Ir", 9.657, 8.559, 13.198], ["Ir", 10.041, 5.861, 13.317], ["Ir", 10.415, 3.173, 13.387], ["Ir", 1.004, 0.491, 13.541], ["Ir", 3.637, 9.114, 13.699], ["Ir", 4.006, 6.418, 13.809], ["Ir", 4.391, 3.72, 13.918], ["Ir", 4.768, 1.037, 14.049], ["Ir", 7.404, 9.66, 14.188], ["Ir", 7.772, 6.975, 14.345], ["Ir", 8.16, 4.28, 14.416], ["Ir", 8.532, 1.589, 14.557], ["Ir", 11.174, 10.217, 14.708], ["Ir", 1.755, 7.528, 14.838], ["Ir", 2.129, 4.832, 14.944], ["Ir", 2.503, 2.144, 15.067], ["Ir", 5.145, 10.767, 15.215], ["Ir", 5.521, 8.076, 15.354], ["Ir", 5.895, 5.383, 15.464], ["Ir", 6.277, 2.695, 15.579], ["Ir", 6.651, 0.006, 15.724]], "upper_crystal": {"fills_the_heights_above_A": 15.789, "vectors_A": [[9.8028, 0.0, 0.0], [2.2622, 11.3109, 0.0], [0.377, -2.6895, 0.1282]], "atoms_A": [["Ir", 6.651, 0.006, 15.724]]}}, "run_times": ["search for the boundary's low forms, on the learned potentials NEP89, PET-MAD-XS and PET-MAD, 3 runs: 3,977 to 4,038 s each on 32 vCPUs (AMD EPYC).", "anneals by molecular dynamics, and relaxations with a learned potential, and not DFT (247 atoms): 730 s on one shared H100.", "r²SCAN relaxation of a form of the boundary, in our DFT code, 11 runs (247 atoms): 22 to 34 s each on one H100.", "r²SCAN relaxation of the clean boundary, in our DFT code (239 atoms): 13 s on one H200.", "relaxations of the guest in the perfect crystal's holes, on the learned potential PET-MAD (145 atoms): 57 s on 32 vCPUs (Intel Xeon).", "r²SCAN relaxation of the guest in the perfect crystal, in our DFT code, 3 runs (144 to 145 atoms): 13 to 23 s each on one H100.", "r²SCAN single point of the perfect supercell, in our DFT code, 2 runs (144 atoms): 12 to 70 s each on one H200.", "r²SCAN single point of the guest in the perfect crystal, in our DFT code (145 atoms): 103 s on one H100.", "PBEsol relaxation of the bulk, in our DFT code (1 atoms): 6 s on 16 vCPUs (AMD EPYC).", "PBEsol single point of the guest in the perfect crystal, in our DFT code (145 atoms): 58 s on one H100.", "PBEsol single point of the perfect supercell, in our DFT code (144 atoms): 47 s on one H200.", "RPBE relaxation of the bulk, in our DFT code (1 atoms): 9 s on 16 vCPUs (AMD EPYC).", "RPBE single point of the guest in the perfect crystal, in our DFT code (145 atoms): 59 s on one H100.", "RPBE single point of the perfect supercell, in our DFT code (144 atoms): 40 s on one H200.", "r²SCAN single point of the bicrystal with its guests, in our DFT code (247 atoms): 93 s on one H100.", "r²SCAN single points of the grains' perfect crystals, in our DFT code (1 atoms): 13 s on one H200.", "PBEsol single point of the bicrystal with its guests, in our DFT code (247 atoms): 48 s on one H100.", "PBEsol single points of the grains' perfect crystals, in our DFT code (1 atoms): 9 s on one H200.", "RPBE single point of the bicrystal with its guests, in our DFT code (247 atoms): 75 s on one H100.", "RPBE single points of the grains' perfect crystals, in our DFT code (1 atoms): 13 s on one H200.", "r²SCAN single point of the bicrystal, in our DFT code (239 atoms): 85 s on one H200.", "PBEsol single point of the bicrystal, in our DFT code (239 atoms): 45 s on one H200.", "RPBE single point of the bicrystal, in our DFT code (239 atoms): 49 s on one H200.", "r²SCAN transmission in our DFT code (358 atoms): 381 s on one H100.", "PBEsol transmission in our DFT code (358 atoms): 316 s on one H100.", "LAK transmission in our DFT code (358 atoms): 404 s on one H100.", "transmission in our DFT code, with no result as it ran out of memory: 229 s on one H100.", "PBEsol+SOC transmission in our DFT code, in which at least one calculation stopped for want of memory, 2 runs: 6 to 1,827 s each on 32 vCPUs (Intel Xeon).", "PBEsol+SOC transmission in our DFT code, 2 runs (354 to 358 atoms): 4,244 to 4,566 s each on one H100.", "r²SCAN transmission in our DFT code (354 atoms): 348 s on one H200.", "PBEsol transmission in our DFT code (354 atoms): 281 s on one H200.", "LAK transmission in our DFT code (354 atoms): 348 s on one H200.", "transmission in our DFT code, with no result as it ran out of memory: 138 s on one H200.", "r²SCAN relaxation of the boundary with its guests taken out again, in our DFT code (239 atoms): 21 s on one H100."]}